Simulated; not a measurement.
{"material": "amorphous Al₀.₆Ba₀.₄O₁.₃ on Si", "family": "amorphous insulators on silicon, germanium and other cubic channels", "design": {"channel": "Si", "host": "Al", "guest": "Ba", "share": 0.4, "nitrogen": 0}, "what": "one periodic stack of amorphous Al₀.₆Ba₀.₄O₁.₃ and Si(001), with two interfaces", "formula": "Al30Ba20O81Si88", "method": "A stack is periodic, with two abrupt interfaces on Si(001), and has no native oxide, interlayer, hydrogen or fixed charge. The insulator has just enough extra anions to take the electrons of the faces' cut bonds. The insulator was melted and quenched between the faces by the learned potential PET-MAD, with every mass set to 25 u, under restraints that keep the channel whole, its back bonds free of anions, the anions apart and the film unpolarised. Then r²SCAN relaxed it for up to about eight steps at one k-point, with the channel's inner planes held, and lined up the two sides by the potentials at their atoms. The insulator's edges are medians over 6 cells of the glass alone, which PET-MAD quenched and r²SCAN relaxed. They are from PBE0 with 1/ε∞ of exact exchange, in one snapshot of PET-MAD's zero-point and 300 K vibrations. The channel's edges are HSE06's at r²SCAN's lattice, with the valence edge raised as spin–orbit coupling raises r²SCAN's. The code is our DFT code, but for the channel's lattice and spin–orbit shift and the glass's ε∞, which are VASP's.", "check_against_measurements": {"summary": "This method failed its check, against internal photoemission from one group on 12 channels and photoemission from seven groups on silicon. Between channels, a change in the insulator's conduction edge over the channel's valence edge was 0.68 eV off (root mean square), where 0.5 was allowed and predicting no change gives 0.70. A change of insulator was 0.69 eV off for electrons, against 0.64, and 0.87 for holes, against 0.92. Without silica, both were about twice as far off as predicting no change. Against internal photoemission, the conduction edges of insulators other than silica lay 0.5 eV too low on silicon, on average, and 0.5 eV too high on germanium. Barriers for holes were 0.7 eV too high on average, and Al₂O₃'s and HfO₂'s on silicon 0.9 to 2.3 eV too high. Nine of the alloy channels weren't compared, SiGe among them. The channel's gap, which the barrier for electrons subtracts, is unchecked, as are the density, the permittivity and the bonds.", "properties": {}}, "caveats": ["The potential feels no long-range field, and it sets where the ions near the interface end up, and so the interface's dipole. Melting eight pairs again in r²SCAN moved their mean barriers by up to 0.7 eV, and the standard errors leave that out.", "A stack has a gap if r²SCAN gives it over 0.3 eV at its one k-point. The others are averaged in, and the mean is unsound if they are the majority.", "By our own rule, a cell is partly crystallised if its cations' strongest Bragg peak is over half a perfect crystal's. Glassy ones have 0.15 to 0.4 of it, and some lie between.", "The hybrid's gaps of these glasses can miss those of real films by about 2 eV either way. Silica's is 9.9 eV against a measured 8.9 (Afanas'ev and Stesmans, 2000)."], "why_null": "On silicon, melts by this potential put the conduction edges of Al₂O₃, AlN and ZrO₂ 0.9 to 1.7 eV below those from internal photoemission, so such melts' barriers are left null where the cations are mostly Al or mostly Zr.", "against_photoemission": "This very pair wasn't compared. In the check's Al₂O₃ on Si, the insulator's conduction edge over the channel's valence edge is 1.37 eV below the median of 4 series of measurements (whose values span 0.6 eV), and the barrier for holes is 1.87 eV above the median of 6 series of measurements (whose values span 1.0 eV). This design may miss by another amount.", "this_stack": {"electron_barrier_ev": null, "hole_barrier_ev": null, "r2scan_gap_at_one_k_point_ev": 1.031}, "mean_of_all_stacks": {"electron_barrier_ev": null, "hole_barrier_ev": null, "percent_with_a_gap": 100.0}, "partly_crystallised": false, "strongest_bragg_peak_of_the_cations": 0.174, "mean_atom_of_the_channel_faces": {"bonds_to_insulator_anions": 2.0, "bonds_to_insulator_cations": 0.0, "bonds_along_the_face": 0.0, "share_with_under_four_bonds": 0.0}, "largest_force_left_ev_angstrom": 0.208, "quench_ps": 13.8, "structure_from_learned_potential": {"lattice_angstrom": [[10.88, 0.0, 0.0], [0.0, 10.88, 0.0], [0.0, 0.0, 34.114]], "sites_fractional": [["Si", 0.9727, 0.9764, 0.4022], ["Si", 0.2769, 0.2715, 0.3993], ["Si", 0.0205, 0.5186, 0.399], ["Si", 0.2332, 0.7306, 0.4009], ["Si", 0.5349, 0.0242, 0.4041], ["Si", 0.7455, 0.2332, 0.4021], ["Si", 0.4863, 0.4895, 0.3988], ["Si", 0.7687, 0.761, 0.3959], ["Si", 0.1281, 0.3731, 0.3601], ["Si", 0.3849, 0.1241, 0.3624], ["Si", 0.1249, 0.8763, 0.3622], ["Si", 0.3762, 0.6288, 0.3594], ["Si", 0.6317, 0.3749, 0.362], ["Si", 0.8777, 0.1228, 0.3598], ["Si", 0.6267, 0.8789, 0.3597], ["Si", 0.88, 0.6223, 0.3577], ["Si", 0.0012, 0.2498, 0.3201], ["Si", 0.2526, 0.0013, 0.3218], ["Si", 0.0035, 0.7532, 0.3192], ["Si", 0.2507, 0.5013, 0.3193], ["Si", 0.5036, 0.2517, 0.3204], ["Si", 0.7512, 0.0016, 0.3189], ["Si", 0.5011, 0.7535, 0.3198], ["Si", 0.7506, 0.4986, 0.3196], ["Si", 0.125, 0.125, 0.2791], ["Si", 0.375, 0.375, 0.2791], ["Si", 0.125, 0.625, 0.2791], ["Si", 0.375, 0.875, 0.2791], ["Si", 0.625, 0.125, 0.2791], ["Si", 0.875, 0.375, 0.2791], ["Si", 0.625, 0.625, 0.2791], ["Si", 0.875, 0.875, 0.2791], ["Si", 0.0, 0.0, 0.2392], ["Si", 0.25, 0.25, 0.2392], ["Si", 0.0, 0.5, 0.2392], ["Si", 0.25, 0.75, 0.2392], ["Si", 0.5, 0.0, 0.2392], ["Si", 0.75, 0.25, 0.2392], ["Si", 0.5, 0.5, 0.2392], ["Si", 0.75, 0.75, 0.2392], ["Si", 0.125, 0.375, 0.1993], ["Si", 0.375, 0.125, 0.1993], ["Si", 0.125, 0.875, 0.1993], ["Si", 0.375, 0.625, 0.1993], ["Si", 0.625, 0.375, 0.1993], ["Si", 0.875, 0.125, 0.1993], ["Si", 0.625, 0.875, 0.1993], ["Si", 0.875, 0.625, 0.1993], ["Si", 0.0, 0.25, 0.1595], ["Si", 0.25, 0.0, 0.1595], ["Si", 0.0, 0.75, 0.1595], ["Si", 0.25, 0.5, 0.1595], ["Si", 0.5, 0.25, 0.1595], ["Si", 0.75, 0.0, 0.1595], ["Si", 0.5, 0.75, 0.1595], ["Si", 0.75, 0.5, 0.1595], ["Si", 0.125, 0.125, 0.1196], ["Si", 0.375, 0.375, 0.1196], ["Si", 0.125, 0.625, 0.1196], ["Si", 0.375, 0.875, 0.1196], ["Si", 0.625, 0.125, 0.1196], ["Si", 0.875, 0.375, 0.1196], ["Si", 0.625, 0.625, 0.1196], ["Si", 0.875, 0.875, 0.1196], ["Si", 0.0003, 0.0032, 0.0808], ["Si", 0.2429, 0.2544, 0.0789], ["Si", 0.0034, 0.5005, 0.0781], ["Si", 0.2511, 0.746, 0.0805], ["Si", 0.4977, 0.006, 0.0804], ["Si", 0.7445, 0.254, 0.0805], ["Si", 0.499, 0.505, 0.0797], ["Si", 0.7499, 0.7513, 0.0785], ["Si", 0.1243, 0.3777, 0.0348], ["Si", 0.3736, 0.133, 0.0409], ["Si", 0.1273, 0.8739, 0.0433], ["Si", 0.3771, 0.6299, 0.0384], ["Si", 0.6238, 0.3822, 0.0399], ["Si", 0.8753, 0.1329, 0.0429], ["Si", 0.6243, 0.8859, 0.0407], ["Si", 0.8843, 0.6309, 0.0384], ["Si", 0.9641, 0.2715, 0.9983], ["Si", 0.2654, 0.9836, 0.0059], ["Si", 0.987, 0.7841, 0.9995], ["Si", 0.2728, 0.4907, 0.9968], ["Si", 0.4784, 0.2761, 0.0012], ["Si", 0.7739, 0.992, 0.0035], ["Si", 0.4812, 0.7841, 0.0017], ["Si", 0.7696, 0.492, 0.002], ["O", 0.9384, 0.6494, 0.7785], ["O", 0.5891, 0.9303, 0.6943], ["Al", 0.2288, 0.0271, 0.8618], ["Ba", 0.1314, 0.6697, 0.817], ["O", 0.5351, 0.1958, 0.5607], ["O", 0.9137, 0.786, 0.5314], ["Al", 0.8875, 0.0821, 0.5853], ["O", 0.3136, 0.5694, 0.6103], ["O", 0.5417, 0.7537, 0.9591], ["O", 0.7957, 0.2003, 0.8946], ["O", 0.2736, 0.4976, 0.7815], ["O", 0.7315, 0.4926, 0.4873], ["Al", 0.8652, 0.7673, 0.5797], ["Al", 0.9965, 0.924, 0.539], ["O", 0.0582, 0.8928, 0.6734], ["O", 0.2063, 0.8257, 0.6082], ["O", 0.9862, 0.7564, 0.8679], ["O", 0.7243, 0.7699, 0.7403], ["Ba", 0.7336, 0.9443, 0.4792], ["O", 0.3604, 0.2762, 0.809], ["Al", 0.1143, 0.9346, 0.9335], ["Ba", 0.5141, 0.0151, 0.9271], ["O", 0.4351, 0.7219, 0.5691], ["O", 0.2223, 0.91, 0.8972], ["Ba", 0.8871, 0.4419, 0.8312], ["O", 0.9263, 0.3525, 0.7621], ["Al", 0.8708, 0.1129, 0.9295], ["O", 0.6467, 0.1246, 0.4157], ["O", 0.3528, 0.7652, 0.8158], ["O", 0.987, 0.1856, 0.6063], ["Ba", 0.3642, 0.6735, 0.897], ["O", 0.7533, 0.9762, 0.8529], ["Al", 0.4101, 0.1704, 0.8437], ["Al", 0.9216, 0.8179, 0.9084], ["Ba", 0.1751, 0.3375, 0.9122], ["O", 0.2332, 0.2357, 0.4427], ["O", 0.3155, 0.9622, 0.6838], ["O", 0.7173, 0.5171, 0.7678], ["O", 0.5203, 0.5395, 0.4428], ["Al", 0.6407, 0.613, 0.4699], ["O", 0.7184, 0.5575, 0.9629], ["O", 0.8688, 0.8662, 0.4106], ["Al", 0.4598, 0.9299, 0.6627], ["O", 0.3435, 0.4554, 0.8695], ["O", 0.3753, 0.3803, 0.9877], ["O", 0.0338, 0.7907, 0.9522], ["O", 0.9544, 0.7018, 0.6175], ["Al", 0.3279, 0.4404, 0.6456], ["Ba", 0.0899, 0.52, 0.7136], ["O", 0.5844, 0.5981, 0.8956], ["O", 0.8663, 0.3833, 0.9891], ["O", 0.3811, 0.3822, 0.4084], ["O", 0.455, 0.7251, 0.7318], ["O", 0.5954, 0.7126, 0.5076], ["O", 0.1395, 0.9306, 0.5204], ["O", 0.7226, 0.2811, 0.7299], ["O", 0.9261, 0.3613, 0.5164], ["O", 0.5312, 0.2209, 0.9615], ["Al", 0.3849, 0.6668, 0.6886], ["O", 0.8082, 0.2844, 0.4419], ["O", 0.9697, 0.4876, 0.443], ["O", 0.304, 0.1603, 0.8841], ["O", 0.1853, 0.0266, 0.9684], ["Ba", 0.1287, 0.1937, 0.7781], ["O", 0.8559, 0.5034, 0.694], ["O", 0.4703, 0.4429, 0.553], ["O", 0.5387, 0.8546, 0.8681], ["Ba", 0.3492, 0.3995, 0.4847], ["Ba", 0.4873, 0.4332, 0.7558], ["Ba", 0.5705, 0.3757, 0.9047], ["Ba", 0.7563, 0.6791, 0.6663], ["O", 0.499, 0.9021, 0.776], ["O", 0.736, 0.0889, 0.6024], ["Al", 0.3712, 0.5685, 0.5602], ["Ba", 0.229, 0.1265, 0.6295], ["Ba", 0.9286, 0.9152, 0.8025], ["O", 0.2701, 0.7723, 0.4442], ["O", 0.1793, 0.3917, 0.6562], ["O", 0.7117, 0.7331, 0.5871], ["O", 0.2306, 0.5417, 0.9553], ["O", 0.5041, 0.9685, 0.4463], ["O", 0.4432, 0.7652, 0.6505], ["O", 0.5875, 0.9339, 0.5491], ["O", 0.8983, 0.0523, 0.5343], ["O", 0.2674, 0.2715, 0.5538], ["O", 0.1277, 0.6213, 0.4104], ["Al", 0.4564, 0.8862, 0.8262], ["O", 0.4115, 0.51, 0.6851], ["Al", 0.8259, 0.2188, 0.7658], ["Ba", 0.0827, 0.3992, 0.5832], ["O", 0.1163, 0.3854, 0.8375], ["Al", 0.6581, 0.6723, 0.9326], ["Al", 0.3353, 0.7359, 0.6118], ["O", 0.9805, 0.2053, 0.9558], ["Al", 0.3567, 0.8077, 0.7659], ["O", 0.5618, 0.1685, 0.8604], ["Al", 0.1964, 0.8604, 0.6987], ["Al", 0.4148, 0.2977, 0.5733], ["Al", 0.0575, 0.8273, 0.6267], ["Al", 0.6966, 0.8247, 0.8608], ["O", 0.4015, 0.316, 0.6239], ["O", 0.3658, 0.0167, 0.8317], ["O", 0.7758, 0.2213, 0.8139], ["O", 0.3753, 0.889, 0.989], ["Al", 0.7221, 0.1352, 0.8534], ["O", 0.7606, 0.7845, 0.9106], ["O", 0.4808, 0.0184, 0.6214], ["Ba", 0.3638, 0.8934, 0.5], ["O", 0.8697, 0.8774, 0.9974], ["Ba", 0.7836, 0.0912, 0.6816], ["Ba", 0.0767, 0.1726, 0.4939], ["Ba", 0.0856, 0.6813, 0.4867], ["Al", 0.8034, 0.4258, 0.7341], ["Al", 0.5829, 0.8396, 0.7364], ["O", 0.2505, 0.5693, 0.5274], ["O", 0.7335, 0.7326, 0.8217], ["Al", 0.778, 0.6675, 0.7769], ["O", 0.9547, 0.9208, 0.5935], ["O", 0.7187, 0.7119, 0.4378], ["Al", 0.2747, 0.4102, 0.825], ["O", 0.9636, 0.9803, 0.9168], ["O", 0.9024, 0.0899, 0.7502], ["O", 0.2298, 0.703, 0.6878], ["O", 0.9946, 0.0249, 0.4455], ["O", 0.1045, 0.0516, 0.8318], ["Al", 0.5842, 0.057, 0.5836], ["Ba", 0.7075, 0.3644, 0.5515], ["Al", 0.86, 0.4077, 0.4716], ["O", 0.7514, 0.0495, 0.9601], ["O", 0.2115, 0.8529, 0.751], ["Al", 0.5894, 0.7727, 0.5549]]}, "structure_after_r2scan": {"lattice_angstrom": [[10.88, 0.0, 0.0], [0.0, 10.88, 0.0], [0.0, 0.0, 34.114]], "sites_fractional": [["Si", 0.9689, 0.9744, 0.4001], ["Si", 0.2715, 0.2694, 0.3986], ["Si", 0.0171, 0.518, 0.396], ["Si", 0.232, 0.727, 0.3988], ["Si", 0.5316, 0.0231, 0.4025], ["Si", 0.7429, 0.2309, 0.3996], ["Si", 0.4825, 0.4844, 0.3973], ["Si", 0.7674, 0.7567, 0.3934], ["Si", 0.1247, 0.3704, 0.3593], ["Si", 0.3813, 0.1231, 0.3618], ["Si", 0.1247, 0.8762, 0.3619], ["Si", 0.3756, 0.6263, 0.3585], ["Si", 0.6294, 0.3735, 0.3608], ["Si", 0.8753, 0.1205, 0.3585], ["Si", 0.6239, 0.8766, 0.3592], ["Si", 0.878, 0.6206, 0.3554], ["Si", 0.9992, 0.2477, 0.3192], ["Si", 0.2513, 0.0003, 0.3211], ["Si", 0.0039, 0.7534, 0.3186], ["Si", 0.2493, 0.499, 0.3189], ["Si", 0.5016, 0.2498, 0.3198], ["Si", 0.7488, 0.9993, 0.3182], ["Si", 0.4998, 0.7516, 0.3191], ["Si", 0.7481, 0.4967, 0.3185], ["Si", 0.125, 0.125, 0.2791], ["Si", 0.375, 0.375, 0.2791], ["Si", 0.125, 0.625, 0.2791], ["Si", 0.375, 0.875, 0.2791], ["Si", 0.625, 0.125, 0.2791], ["Si", 0.875, 0.375, 0.2791], ["Si", 0.625, 0.625, 0.2791], ["Si", 0.875, 0.875, 0.2791], ["Si", 0.0, 0.0, 0.2392], ["Si", 0.25, 0.25, 0.2392], ["Si", 0.0, 0.5, 0.2392], ["Si", 0.25, 0.75, 0.2392], ["Si", 0.5, 0.0, 0.2392], ["Si", 0.75, 0.25, 0.2392], ["Si", 0.5, 0.5, 0.2392], ["Si", 0.75, 0.75, 0.2392], ["Si", 0.125, 0.375, 0.1993], ["Si", 0.375, 0.125, 0.1993], ["Si", 0.125, 0.875, 0.1993], ["Si", 0.375, 0.625, 0.1993], ["Si", 0.625, 0.375, 0.1993], ["Si", 0.875, 0.125, 0.1993], ["Si", 0.625, 0.875, 0.1993], ["Si", 0.875, 0.625, 0.1993], ["Si", 0.0, 0.25, 0.1595], ["Si", 0.25, 0.0, 0.1595], ["Si", 0.0, 0.75, 0.1595], ["Si", 0.25, 0.5, 0.1595], ["Si", 0.5, 0.25, 0.1595], ["Si", 0.75, 0.0, 0.1595], ["Si", 0.5, 0.75, 0.1595], ["Si", 0.75, 0.5, 0.1595], ["Si", 0.125, 0.125, 0.1196], ["Si", 0.375, 0.375, 0.1196], ["Si", 0.125, 0.625, 0.1196], ["Si", 0.375, 0.875, 0.1196], ["Si", 0.625, 0.125, 0.1196], ["Si", 0.875, 0.375, 0.1196], ["Si", 0.625, 0.625, 0.1196], ["Si", 0.875, 0.875, 0.1196], ["Si", 1.0, 0.0021, 0.0805], ["Si", 0.2428, 0.2526, 0.0788], ["Si", 0.0039, 0.4987, 0.0782], ["Si", 0.2511, 0.7448, 0.0801], ["Si", 0.4984, 0.0038, 0.0802], ["Si", 0.7452, 0.2525, 0.08], ["Si", 0.4998, 0.5025, 0.0792], ["Si", 0.7502, 0.7512, 0.0784], ["Si", 0.1216, 0.373, 0.0344], ["Si", 0.3699, 0.1268, 0.0408], ["Si", 0.1236, 0.8705, 0.0426], ["Si", 0.3741, 0.624, 0.0378], ["Si", 0.6215, 0.3767, 0.0388], ["Si", 0.8728, 0.1277, 0.0417], ["Si", 0.6227, 0.8826, 0.0395], ["Si", 0.8831, 0.6279, 0.0385], ["Si", 0.9618, 0.2662, 0.9975], ["Si", 0.2624, 0.9774, 0.0049], ["Si", 0.9825, 0.7807, 0.9988], ["Si", 0.27, 0.4829, 0.9962], ["Si", 0.473, 0.2677, 0.0007], ["Si", 0.7709, 0.9885, 0.0013], ["Si", 0.4789, 0.777, 0.0016], ["Si", 0.7707, 0.4871, 0.0022], ["O", 0.9339, 0.6265, 0.7787], ["O", 0.5785, 0.8992, 0.6942], ["Al", 0.2265, 0.0119, 0.8589], ["Ba", 0.1252, 0.6565, 0.8205], ["O", 0.5638, 0.1731, 0.5612], ["O", 0.9242, 0.7521, 0.5255], ["Al", 0.9019, 0.0491, 0.582], ["O", 0.3253, 0.5323, 0.6075], ["O", 0.5381, 0.7454, 0.9585], ["O", 0.8042, 0.1912, 0.8911], ["O", 0.2411, 0.4602, 0.7735], ["O", 0.7339, 0.4816, 0.4867], ["Al", 0.8748, 0.7319, 0.5737], ["Al", 0.002, 0.893, 0.5331], ["O", 0.0537, 0.8458, 0.6679], ["O", 0.2133, 0.7836, 0.602], ["O", 0.9767, 0.7516, 0.8667], ["O", 0.7193, 0.7429, 0.7399], ["Ba", 0.7347, 0.9293, 0.477], ["O", 0.3631, 0.271, 0.8107], ["Al", 0.1143, 0.9225, 0.932], ["Ba", 0.4926, 0.0019, 0.9266], ["O", 0.4454, 0.6891, 0.5671], ["O", 0.2215, 0.8966, 0.8952], ["Ba", 0.8852, 0.406, 0.8283], ["O", 0.9131, 0.3241, 0.7573], ["Al", 0.8738, 0.1043, 0.9282], ["O", 0.6405, 0.1265, 0.4136], ["O", 0.3416, 0.7551, 0.8142], ["O", 0.0098, 0.159, 0.5938], ["Ba", 0.3593, 0.6565, 0.8989], ["O", 0.7471, 0.9623, 0.8525], ["Al", 0.41, 0.1622, 0.8451], ["Al", 0.9153, 0.81, 0.9081], ["Ba", 0.173, 0.3272, 0.9116], ["O", 0.2334, 0.23, 0.4424], ["O", 0.3079, 0.9322, 0.6765], ["O", 0.7125, 0.4957, 0.7693], ["O", 0.5238, 0.5271, 0.4413], ["Al", 0.6447, 0.6011, 0.4674], ["O", 0.7237, 0.5519, 0.9622], ["O", 0.866, 0.8627, 0.408], ["Al", 0.4568, 0.8992, 0.66], ["O", 0.2799, 0.4773, 0.8613], ["O", 0.3732, 0.3734, 0.9862], ["O", 0.0309, 0.7809, 0.9512], ["O", 0.967, 0.6604, 0.6093], ["Al", 0.3393, 0.4085, 0.6453], ["Ba", 0.0891, 0.4902, 0.713], ["O", 0.5766, 0.5715, 0.8987], ["O", 0.8621, 0.376, 0.9865], ["O", 0.376, 0.3798, 0.4076], ["O", 0.4473, 0.7015, 0.7319], ["O", 0.5968, 0.7016, 0.504], ["O", 0.1457, 0.9073, 0.5156], ["O", 0.6982, 0.2712, 0.7291], ["O", 0.9373, 0.355, 0.5127], ["O", 0.5213, 0.2071, 0.9607], ["Al", 0.3848, 0.6394, 0.6882], ["O", 0.807, 0.2808, 0.4393], ["O", 0.9666, 0.4855, 0.4398], ["O", 0.2953, 0.1473, 0.8824], ["O", 0.1881, 0.0177, 0.9656], ["Ba", 0.1175, 0.1703, 0.7743], ["O", 0.8434, 0.4885, 0.6926], ["O", 0.4967, 0.4141, 0.5545], ["O", 0.5328, 0.8359, 0.8669], ["Ba", 0.3968, 0.3425, 0.4846], ["Ba", 0.4811, 0.4128, 0.7571], ["Ba", 0.6252, 0.3549, 0.9147], ["Ba", 0.7834, 0.6832, 0.6668], ["O", 0.4936, 0.8829, 0.7747], ["O", 0.7547, 0.0553, 0.6024], ["Al", 0.3899, 0.533, 0.5579], ["Ba", 0.2314, 0.111, 0.6247], ["Ba", 0.9157, 0.8977, 0.7994], ["O", 0.2731, 0.7597, 0.4426], ["O", 0.1905, 0.3538, 0.6529], ["O", 0.7213, 0.7022, 0.5827], ["O", 0.2269, 0.5303, 0.954], ["O", 0.5012, 0.9701, 0.4454], ["O", 0.4442, 0.734, 0.6488], ["O", 0.5948, 0.9096, 0.5485], ["O", 0.8993, 0.0187, 0.5304], ["O", 0.2958, 0.2392, 0.5561], ["O", 0.1237, 0.6205, 0.4072], ["Al", 0.4506, 0.8705, 0.8252], ["O", 0.412, 0.4833, 0.6852], ["Al", 0.8056, 0.1961, 0.7618], ["Ba", 0.1064, 0.3838, 0.5781], ["O", 0.1003, 0.3283, 0.8312], ["Al", 0.6516, 0.6607, 0.9324], ["Al", 0.3433, 0.6987, 0.6091], ["O", 0.9801, 0.2007, 0.9543], ["Al", 0.3488, 0.792, 0.7642], ["O", 0.5608, 0.1618, 0.8636], ["Al", 0.1925, 0.8292, 0.6941], ["Al", 0.4423, 0.2699, 0.5757], ["Al", 0.0653, 0.7886, 0.6204], ["Al", 0.6914, 0.8112, 0.8603], ["O", 0.4257, 0.2879, 0.6262], ["O", 0.3703, 0.0077, 0.8311], ["O", 0.7657, 0.1974, 0.8109], ["O", 0.3716, 0.8804, 0.9883], ["Al", 0.7175, 0.1204, 0.8529], ["O", 0.7547, 0.7698, 0.9093], ["O", 0.5034, 0.9948, 0.6223], ["Ba", 0.3718, 0.8736, 0.498], ["O", 0.8657, 0.8736, 0.9931], ["Ba", 0.7227, 0.0847, 0.6791], ["Ba", 0.078, 0.1547, 0.4939], ["Ba", 0.1097, 0.6423, 0.4861], ["Al", 0.791, 0.4092, 0.7327], ["Al", 0.5776, 0.8115, 0.7368], ["O", 0.2739, 0.5175, 0.5238], ["O", 0.7269, 0.7208, 0.8206], ["Al", 0.7738, 0.6451, 0.7779], ["O", 0.9649, 0.8853, 0.588], ["O", 0.7187, 0.7019, 0.4347], ["Al", 0.2482, 0.3887, 0.8198], ["O", 0.9637, 0.9714, 0.9155], ["O", 0.8663, 0.0629, 0.7434], ["O", 0.2298, 0.6716, 0.6853], ["O", 0.9859, 0.0254, 0.4434], ["O", 0.1066, 0.021, 0.8262], ["Al", 0.6025, 0.0303, 0.583], ["Ba", 0.7329, 0.3558, 0.5526], ["Al", 0.8631, 0.4011, 0.4691], ["O", 0.7494, 0.0481, 0.9577], ["O", 0.2077, 0.8353, 0.746], ["Al", 0.5963, 0.7483, 0.5527]]}, "definitions": "The barrier for holes is the channel's valence edge less the insulator's, and that for electrons is the insulator's conduction edge less the channel's. By our own rule, the glass's valence edge passes over one filled level for every 20 anions, which in oxides usually puts it 0.2 to 0.7 eV under the highest, and with nitrogen can put it further. Its conduction edge passes over up to as many empty levels that are spread over fewer than ten atoms.", "run_times": ["r²SCAN and HSE06 on the channel's crystal in our DFT code (8 atoms): 26 s on 16 vCPUs (Intel Xeon).", "melt, quench and vibrations of the glass with PET-MAD, 6 runs (108 atoms): 1,023 to 2,710 s each on 4 vCPUs (AMD EPYC, Intel Xeon).", "r²SCAN relaxation of the glass in our DFT code, 6 runs (108 atoms): 114 to 522 s each on 16 vCPUs (AMD EPYC, Intel Xeon).", "levels of the glass in our DFT code, once with HSE06 and twice with dielectric-dependent PBE0, 6 runs (108 atoms): 257 to 480 s each on 16 vCPUs (Intel Xeon).", "melt and quench of the insulator on the channel with PET-MAD, 10 runs (219 atoms): 889 to 1,910 s each on 16 vCPUs (AMD EPYC, Intel Xeon).", "r²SCAN relaxation of the stack in our DFT code, 10 runs (219 atoms): 110 to 265 s each on 16 vCPUs (AMD EPYC, Intel Xeon)."]}